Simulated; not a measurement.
{"material": "AlN with Mg on 8.33% of the cation sites and Hf on 8.33% of the cation sites, as a (0001) film at -2% biaxial strain", "series": ["AlN with 4 Mg on cation sites and 4 X on cation sites, in a cell of 48 formula units, as a film at -2% strain: the element X changes", "AlN with 4 Mg on cation sites and 4 Hf on cation sites, in a cell of 48 formula units, as a film: the strain changes", "AlN with 4 X on cation sites and 4 Hf on cation sites, in a cell of 48 formula units, as a film at -2% strain: the element X changes", "AlN with n Mg on cation sites and n Hf on cation sites, in a cell of 48 formula units, as a film at -2% strain: the number n changes"], "method": "Plane-wave PAW DFT in our DFT code, with static nuclei, in a neutral periodic cell of 48 formula units, Al40Mg4Hf4N48. Structures were searched with the learned potential PET-MAD, which also proposed the steps, and relaxed on r²SCAN+rVV10's forces at the k-point (¼, ¼, ¼). Values in r²SCAN, PBEsol and LDA are each relaxed again in that functional, on its own lattice, and HSE06's are single points on the r²SCAN+rVV10 structures. Energies, gaps and charges are taken on four k-points that include Γ, after a search for lower electronic states, which also tries spin in the main method, and in the others if the gap is narrow. A gap is between the last filled and the first empty level there, a defect's included. The smooth cutoff is centred at 570 eV, or 510 eV in HSE06. The film is a bulk cell with no surfaces, whose plane is held at this strain from the same composition's stress-free wurtzite phase (positive is tensile). Its height is free. The cations are in one fixed quasi-random arrangement. Coordinations are Hoppe's effective ones, with their weighted bond lengths. The dopants' and vacancies' sites aren't searched again in the reversed state, so it can differ in energy. Uniform reversal is a climbing elastic band on which the columns of atoms along c are held in step. The atoms are otherwise free. A barrier is its top over the starting state. That top wasn't tested for a second unstable direction, so a lower way may lie beside it. The polarisation is half the charge that a reversal moves along c, by Berry phases. Those phases, and the images' and the reversed state's energies, are at (¼, ¼, ¼). The steepest slope is the field along c at which the band's own path would run downhill throughout. Nothing is relaxed in a field, so it only estimates the intrinsic coercive field. Real films switch by nuclei and moving walls, at lower fields. The free path holds no atoms, and its barrier depends on the cell's size. It was searched with PET-MAD, on which its way between the saddles rests. The other methods have only the saddle that is highest in the main one.", "known_errors": ["The checks against measurements give mean differences, for r²SCAN+rVV10 unless another method is named. Our marks were set beforehand. A value's is in brackets, and changes between compositions or stresses have to be within 50% of their size, with 80% going the right way.", "The polarisation, against the remanent one of AlScN, AlBN, AlYN, AlGdN, GaScN and ZnMgO films: 7% off on 15 values (mark 10%); the changes are 37% off; 6 of 6 go the right way. This met our marks.", "The steepest slope of a uniform reversal's energy against its polarisation, in stress-free cells, against alloy films' coercive fields: 4.0 times as large on 9 values (mark 50%). This missed our marks. In clamped AlScN it's 6 times. Films switch by nuclei and moving walls.", "That slope's relative changes, against those of coercive fields: the changes are 39% off; 12 of 14 go the right way. This met our marks.", "Barriers have no measured values. Other dopants weren't checked, nor the effects of vacancies.", "VASP's r²SCAN+rVV10 differs by 1% on 6 barriers (of 228 meV per formula unit on average).", "In undoped crystals, on 24 barriers (of 409 meV per formula unit on average), the differences from the RPA are 3% for r²SCAN+rVV10, 4% for r²SCAN, 8% for PBEsol, 4% for LDA and 2% for HSE06.", "The free path is searched twice, the second time harder, and the lower sound one is kept. ", "Our DFT code warns that the Berry phases' mesh is coarse, but 2×2×4 k-points changed 7 polarisations by 0.2% at most.", "Another quasi-random arrangement of the dopants changed 12 uniform barriers by 4% on average, and 19 meV per formula unit at most."], "starting_state": {"r²SCAN+rVV10": {"a_A": 3.108, "c_A": 5.071, "c_over_a": 1.632, "mean_u": 0.3795, "least_and_most_buckling_of_a_column_A": [0.4, 0.68], "volume_per_cation_site_A3": 21.21, "by_element": {"Al": {"coordination": 4.0, "bond_A": 1.878, "bader_charge_e": 2.5}, "Mg": {"coordination": 4.0, "bond_A": 2.029, "bader_charge_e": 1.69}, "Hf": {"coordination": 4.0, "bond_A": 2.021, "bader_charge_e": 2.31}, "N": {"coordination": 3.9, "bond_A": 1.896, "bader_charge_e": -2.42}}, "mean_stress_in_the_plane_GPa": -8.9}, "gap_eV": {"r²SCAN+rVV10": 3.2, "HSE06": 3.99}}, "uniform_reversal": {"by the layered hexagonal structure": {"motion": "Each buckled layer flattens, and buckles the other way.", "barrier_meV_per_formula_unit": {"r²SCAN+rVV10": 476.8, "r²SCAN": 479.0, "PBEsol": 439.9, "LDA": 450.3, "HSE06": 473.0}, "polarisation_uC_per_cm2": {"r²SCAN+rVV10": 135.3, "r²SCAN": 135.0, "PBEsol": 134.4, "LDA": 136.6}, "steepest_slope_as_a_field_there_and_back_MV_per_cm": {"r²SCAN+rVV10": [38.7, 37.9], "r²SCAN": [38.7, 38.0], "PBEsol": [35.7, 34.9], "LDA": [37.1, 36.2]}, "reversed_state's_energy_meV_per_formula_unit": {"r²SCAN+rVV10": 6.2, "r²SCAN": 6.2, "PBEsol": 6.1, "LDA": 6.2}, "r²SCAN+rVV10": {"anions'_mean_travel_against_the_cations_A": 1.222, "effective_charge_of_an_anion_over_that_travel_e": -2.93, "images": {"charge_switched_uC_per_cm2": [0.0, 7.2, 19.5, 40.5, 69.7, 102.1, 134.7, 166.9, 198.5, 227.0, 248.8, 262.6, 270.6], "energy_meV_per_formula_unit": [0.0, 20.5, 78.8, 184.3, 323.9, 436.2, 476.8, 437.6, 330.2, 196.7, 89.8, 27.0, 6.2], "largest_force_left_eV_per_A": 0.05}}, "top": {"r²SCAN+rVV10": {"a_A": 3.108, "c_A": 4.596, "c_over_a": 1.479, "mean_u": 0.4995, "least_and_most_buckling_of_a_column_A": [-0.01, 0.01], "volume_per_cation_site_A3": 19.22, "by_element": {"Al": {"coordination": 3.3, "bond_A": 1.79, "bader_charge_e": 2.52}, "Mg": {"coordination": 3.7, "bond_A": 1.936, "bader_charge_e": 1.69}, "Hf": {"coordination": 4.0, "bond_A": 1.98, "bader_charge_e": 2.32}, "N": {"coordination": 3.3, "bond_A": 1.81, "bader_charge_e": -2.44}}, "mean_stress_in_the_plane_GPa": -43.7}, "gap_eV": {"r²SCAN+rVV10": 2.39, "HSE06": 3.12}}}}, "lowest_free_path_found": {"search": "PET-MAD relaxed 10 paths, towards 1 reversed state. The one that was kept, by its r²SCAN+rVV10 top, began as the route by the layered hexagonal structure, taken by single columns. It has 21 high summits in PET-MAD, of which r²SCAN+rVV10 refined 1.", "barrier_meV_per_formula_unit": {"r²SCAN+rVV10": 94.0, "r²SCAN": 89.8, "PBEsol": 91.6, "LDA": 95.8, "HSE06": 89.9}, "r²SCAN+rVV10": {"barrier_eV_per_cell": 4.51, "barrier_over_the_lowest_uniform_one": 0.2, "columns_at_the_top": {"under a fifth of the way": 7, "on their way": 1, "over four fifths of the way": 16}}, "top": {"r²SCAN+rVV10": {"a_A": 3.108, "c_A": 5.165, "c_over_a": 1.662, "mean_u": 0.546, "least_and_most_buckling_of_a_column_A": [-0.72, 0.74], "volume_per_cation_site_A3": 21.6, "by_element": {"Al": {"coordination": 3.9, "bond_A": 1.869, "bader_charge_e": 2.5}, "Mg": {"coordination": 3.8, "bond_A": 2.015, "bader_charge_e": 1.69}, "Hf": {"coordination": 4.0, "bond_A": 2.016, "bader_charge_e": 2.31}, "N": {"coordination": 3.8, "bond_A": 1.887, "bader_charge_e": -2.42}}, "mean_stress_in_the_plane_GPa": -10.0}, "gap_eV": {"r²SCAN+rVV10": 2.92, "HSE06": 3.72}}}, "changes": {"from": "AlN with Mg on 8.33% of the cation sites and Hf on 8.33% of the cation sites, as a (0001) film at 0% biaxial strain", "the barrier to uniform reversal by the layered hexagonal structure, in meV per formula unit": {"r²SCAN+rVV10": 153.4, "r²SCAN": 149.7, "PBEsol": 150.6, "LDA": 157.6, "HSE06": 150.6, "methods_agree_on_the_sign": "yes"}, "the barrier on the lowest free path found, in meV per formula unit": {"r²SCAN+rVV10": 12.7, "r²SCAN": 11.6, "PBEsol": 12.8, "LDA": 13.9, "HSE06": 11.9, "methods_agree_on_the_sign": "yes"}, "the polarisation that reverses by the layered hexagonal structure, in μC/cm²": {"r²SCAN+rVV10": 11.0, "r²SCAN": 10.7, "PBEsol": 11.3, "LDA": 11.8, "methods_agree_on_the_sign": "yes"}}, "r²SCAN+rVV10_structure_at_the_top_by_the_layered_hexagonal_structure": {"cell_A": [[9.323, 0.0, 0.0], [0.0, 10.765, 0.0], [0.0, 0.0, 9.192]], "fractional_positions": {"Al": "0.0054 0.9997 0.9705; 0.1672 0.2440 0.9675; 0.0004 0.1627 0.2176; 0.1666 0.4102 0.2025; 0.9922 0.9992 0.4699; 0.1586 0.2461 0.4720; 0.9986 0.1642 0.7226; 0.1624 0.4093 0.7336; 0.0027 0.5022 0.9563; 0.1670 0.7577 0.9434; 0.0049 0.6730 0.2149; 0.1663 0.9250 0.2405; 0.9974 0.5026 0.4855; 0.1626 0.7535 0.4944; 0.0002 0.6672 0.7248; 0.1648 0.9242 0.7016; 0.3299 0.0019 0.9686; 0.4963 0.2462 0.9515; 0.3321 0.1704 0.2351; 0.4978 0.4019 0.2053; 0.5087 0.2439 0.4878; 0.3305 0.1653 0.7059; 0.3337 0.4964 0.9532; 0.4976 0.7530 0.9420; 0.4970 0.9314 0.2221; 0.5021 0.7557 0.4985; 0.5003 0.9247 0.7187; 0.8350 0.2505 0.9574; 0.6640 0.1614 0.2000; 0.6717 0.9988 0.4717; 0.8305 0.2461 0.4839; 0.6687 0.1612 0.7380; 0.8370 0.4153 0.7217; 0.6664 0.5002 0.9468; 0.8371 0.7490 0.9568; 0.8363 0.9214 0.2003; 0.6707 0.5002 0.4965; 0.8363 0.7535 0.4857; 0.6709 0.6709 0.7213; 0.8349 0.9189 0.7393", "Mg": "0.3355 0.0036 0.4711; 0.5044 0.4109 0.7311; 0.3317 0.6676 0.7220; 0.6640 0.9972 0.9689", "Hf": "0.3265 0.6667 0.2117; 0.3336 0.4903 0.4848; 0.8373 0.4145 0.2225; 0.6654 0.6732 0.2223", "N": "0.0003 0.0014 0.2190; 0.1619 0.2477 0.2170; 0.9951 0.1645 0.4729; 0.1475 0.4089 0.4679; 0.9978 0.0013 0.7210; 0.1630 0.2465 0.7219; 0.9983 0.1666 0.9668; 0.1661 0.4134 0.9677; 0.0172 0.5105 0.2153; 0.1565 0.7635 0.2197; 0.9991 0.6657 0.4785; 0.1562 0.9164 0.4721; 0.0006 0.4993 0.7259; 0.1585 0.7580 0.7175; 0.0043 0.6668 0.9605; 0.1675 0.9184 0.9698; 0.3293 0.0068 0.2211; 0.5012 0.2415 0.2175; 0.3322 0.1830 0.4718; 0.5194 0.4081 0.4669; 0.3309 0.0012 0.7189; 0.5013 0.2368 0.7213; 0.3320 0.1673 0.9689; 0.5008 0.4157 0.9685; 0.3341 0.4821 0.2225; 0.4938 0.7690 0.2199; 0.3334 0.6754 0.4648; 0.5100 0.9155 0.4743; 0.3241 0.4922 0.7138; 0.5087 0.7547 0.7199; 0.3312 0.6637 0.9715; 0.4876 0.9129 0.9658; 0.6695 0.9983 0.2192; 0.8326 0.2368 0.2181; 0.6709 0.1630 0.4712; 0.8347 0.4159 0.4699; 0.6712 0.9983 0.7203; 0.8333 0.2514 0.7231; 0.6681 0.1756 0.9659; 0.8354 0.4191 0.9738; 0.6520 0.4937 0.2185; 0.8468 0.7571 0.2182; 0.6682 0.6662 0.4706; 0.8331 0.9140 0.4695; 0.6786 0.5061 0.7242; 0.8352 0.7514 0.7241; 0.6657 0.6675 0.9721; 0.8441 0.9120 0.9694"}}, "run_times": ["one route's r²SCAN+rVV10 relaxations and elastic bands in our DFT code, with starts and steps from PET-MAD (96 atoms): 614 s on 8 vCPUs (Intel Xeon 6975P-C).", "a search for paths with PET-MAD, and its r²SCAN+rVV10 saddles in our DFT code, 2 runs (96 atoms): 2,501 to 5,838 s each on 16 vCPUs (Intel Xeon 6975P-C).", "r²SCAN+rVV10 single points in our DFT code, with a search for lower electronic states and Bader charges (96 atoms): 550 s on 8 vCPUs (AMD EPYC 9755).", "the phases, bands and saddle relaxed again in r²SCAN, in our DFT code, with steps from PET-MAD (96 atoms): 597 s on 8 vCPUs (AMD EPYC 9755).", "r²SCAN single points in our DFT code, with a search for lower electronic states (96 atoms): 175 s on 8 vCPUs (AMD EPYC 9755).", "the phases, bands and saddle relaxed again in PBEsol, in our DFT code, with steps from PET-MAD (96 atoms): 373 s on 8 vCPUs (AMD EPYC 9755).", "PBEsol single points in our DFT code, with a search for lower electronic states (96 atoms): 51 s on 8 vCPUs (AMD EPYC 9755).", "the phases, bands and saddle relaxed again in LDA, in our DFT code, with steps from PET-MAD (96 atoms): 613 s on 8 vCPUs (AMD EPYC 9755).", "LDA single points in our DFT code, with a search for lower electronic states (96 atoms): 52 s on 8 vCPUs (AMD EPYC 9755).", "HSE06 single points in our DFT code, with a search for lower electronic states (96 atoms): 25 s on one H100.", "r²SCAN+rVV10 single points in our DFT code, with a search for lower electronic states and Berry phases (96 atoms): 527 s on 8 vCPUs (AMD EPYC 9755).", "r²SCAN single points in our DFT code, with a search for lower electronic states and Berry phases (96 atoms): 474 s on 8 vCPUs (AMD EPYC 9755).", "PBEsol single points in our DFT code, with a search for lower electronic states and Berry phases (96 atoms): 139 s on 8 vCPUs (AMD EPYC 9755).", "LDA single points in our DFT code, with a search for lower electronic states and Berry phases (96 atoms): 87 s on 8 vCPUs (AMD EPYC 9755)."]}